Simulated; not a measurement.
{"formula": "CsNaCoI4", "space_group": "P2_1/m", "property": "relaxed structure and formation energy", "method": {"name": "r²SCAN+U+rVV10 (U = 2.3 eV on Co)", "program": "our DFT code", "known_error": "On oxides and halides with a U in our tests, it missed measured formation enthalpies by 0.03 eV per atom and volumes by 2% on average. Its competing phases and elements may have used any of our builds. Put on one zero, their energies agreed within 0.13 meV per atom in nine of ten, but about one magnetic run in fifty ended in another state."}, "notes": ["A learned potential took the relaxation's first steps, and DFT finished it. No distortion of lower symmetry was looked for, except any that an order of spins or orbitals brings, so the crystal may be unstable against one.", "The values with spin–orbit coupling rest on a further run, with no atom moved and the spins started along c. All the others leave it out. In our tests on six compounds, our DFT code and VASP differed by 0.01 eV per atom on average in the coupling's effect on the formation energy.", "The hull is built from a list of measured and predicted phases of these elements, in the same method. Most of those were relaxed by a learned potential and then loosely by DFT, which in a few left the potential's cell as it was.", "The energies of the metals with a U, and of O₂, F₂ and Cl₂, each have a shift that is fitted to measured formation enthalpies.", "A label such as I1 counts that element's sites, in the structure's order.", "The formation energy is relative to bcc Cs, bcc Na, Co's fitted energy and solid I₂.", "Our list of phases has no other structure of this formula, so none was compared.", "Its gap is called direct or indirect in the zone of the magnetic cell, which is twice as large as the crystal's primitive cell and folds its bands.", "In our tests on five chlorides and bromides, the gap in r²SCAN with a U was up to 1.5 eV too narrow.", "With spin–orbit coupling a gap in r²SCAN+U+rVV10 is usually too narrow, so it needn't be nearer the real one than the gap without.", "r²SCAN+U+rVV10 can choose the wrong magnetic order, or give one to a crystal that really has none."], "caution": "Some of these results are doubtful; see the notes after them.", "values": {"formation_energy_eV_per_atom": -1.054, "energy_above_hull_meV_per_atom": 20, "band_gap_eV": 2.48, "gap_is_direct": true, "least_direct_gap_eV": 2.48, "density_g_per_cm3": 4.26, "volume_Å3_per_atom": 40.27, "magnetic_order": "antiferromagnetic", "kind_of_order_is_decided_in_this_method": true, "net_moment_μB_per_formula_unit": 0.0, "formation_energy_with_spin_orbit_eV_per_atom": -1.039, "band_gap_with_spin_orbit_eV": 2.3, "dimensions_of_bonding": 3, "is_polar": false, "nearest_neighbours_Å": {"Co–I": 2.58, "Na–I": 3.09, "Cs–I": 3.69}, "neighbours": {"Cs": "9 I at 3.69 to 4.26 Å and 1 Co at 4.14 Å", "Na": "6 I at 3.09 to 3.53 Å [NaI₆ trigonal prism]", "Co": "4 I (1 at 2.58, 2 at 2.61 and 1 at 2.62 Å) [CoI₄ tetrahedron, angles 104 to 112°]", "I1": "1 Co at 2.58 Å, 1 Na at 3.09 Å and 1 Cs at 3.69 Å", "I2": "1 Co at 2.62 Å, 1 Na at 3.53 Å and 4 Cs (1 at 3.93, 2 at 4.16 and 1 at 4.26 Å)", "I3": "1 Co at 2.61 Å, 2 Na at 3.24 and 3.41 Å and 2 Cs at 3.90 and 3.96 Å"}, "shortest_distances_of_other_pairs_Å": {"Na–Co": 3.72}, "lowest_mixture_of_other_formulas": [{"formula": "Cs2CoI4", "space_group": "P2_1/m", "share_of_atoms": 0.5, "formation_energy_eV_per_atom": -1.188, "structure_is_by_analogy": true}, {"formula": "NaI", "space_group": "Fm-3m", "share_of_atoms": 0.286, "formation_energy_eV_per_atom": -1.472, "structure_is_from": "the Materials Project"}, {"formula": "CoI2", "space_group": "P-3m1", "share_of_atoms": 0.214, "formation_energy_eV_per_atom": -0.276, "structure_is_from": "the Materials Project"}], "energy_above_that_mixture_meV_per_atom": 20}, "structure": {"cell": {"a": 7.282, "b": 8.051, "c": 10.192, "beta": 109.36}, "sites": [["Cs", "2e", 0.2387, 0.25, 0.0614], ["Na", "2e", 0.2222, 0.25, 0.5545], ["Co", "2e", 0.7974, 0.25, 0.6805], ["I", "2e", 0.5545, 0.25, 0.4296], ["I", "2e", 0.6225, 0.25, 0.867], ["I", "4f", 0.0307, -0.005, 0.7185]], "relaxed_in": "r²SCAN+U+rVV10 (U = 2.3 eV on Co)", "before_relaxation": {"source": "a calculated one from the Alexandria database", "space_group": "P2_1/m", "cell": {"a": 7.486, "b": 8.297, "c": 10.375, "beta": 108.93}, "sites": [["Cs", "2e", 0.2458, 0.25, 0.0659], ["Na", "2e", 0.2204, 0.25, 0.5531], ["Co", "2e", 0.7994, 0.25, 0.6818], ["I", "2e", 0.5616, 0.25, 0.4403], ["I", "2e", 0.6272, 0.25, 0.8615], ["I", "4f", 0.0213, 0.0027, 0.7165]]}}, "notes_on_the_results": {"notes": ["Through its 6 I, Na shares edges with 2 Na and 2 Co, and corners with 2 Co. Through its 4 I, Co shares edges with 2 Na, and corners with 2 Na. That count leaves out Cs.", "Occupations of the d shells' natural orbitals, out of 1 for each spin, with U = 2.3 eV on Co: Co, majority 1.00 × 5 and minority 0.99 × 2, 0.15, 0.13, 0.12.", "The electrons with a U may settle in several states, and this is the lowest that a search found in this cell.", "Its band edges weren't searched for again with spin–orbit coupling, so its gap with that may be too wide."]}, "run_times": {"relaxation_and_ground_state": ["The learned potential PET-OMat, first guess at the structure, which DFT may not use (14 atoms): 15 s on 4 vCPUs (Intel Xeon).", "Our DFT code, r²SCAN+U+rVV10 single point, 13 runs (spin-polarised): from 8 s to 34 s (both of those: 28 atoms, 9 k-points, light settings) on 16 vCPUs, summing to 3.8 min.", "Our DFT code, r²SCAN+U+rVV10 single point, 8 runs (14 atoms, light settings): from 21 s (12 k-points) to 38 s (12 k-points, spin-polarised) on 4 vCPUs (Intel Xeon), summing to 4.2 min.", "Our DFT code, r²SCAN+U+rVV10 search for the lowest filling of the orbitals (14 atoms, 6 k-points, spin-polarised, light settings): 5.0 min on 4 vCPUs (Intel Xeon).", "Our DFT code, r²SCAN+U+rVV10 search for the lowest filling of the orbitals (28 atoms, 3 k-points, spin-polarised, light settings): 41 s on 16 vCPUs (Intel Xeon).", "Our DFT code, r²SCAN+U+rVV10 relaxation, 4 runs (spin-polarised): from 34 s (14 atoms, 72 k-points, 2 steps) to 53 s (14 atoms, 3×3×3 k-mesh, 7 steps) on 16 vCPUs, summing to 2.9 min.", "Our DFT code, r²SCAN+U+rVV10 single point with band energies, 3 runs (28 atoms, spin-polarised): from 26 s (9 k-points, bands at 12 k-points) to 4.0 min (36 k-points, bands at 45 k-points) on 16 vCPUs (Intel Xeon), summing to 7.2 min.", "Our DFT code, r²SCAN+U+rVV10+SOC single point with band energies (28 atoms, 9 k-points, bands at 12 k-points): 4.2 min on 16 vCPUs (Intel Xeon).", "Together these used 5.7 vCPU-hours."]}}